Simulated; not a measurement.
{"formula": "SrCu3O4", "space_group": "Pm-3n", "property": "band gap and magnetic moments under pressure", "method": {"name": "r²SCAN, from cells of slightly less and more volume with the shape and atoms relaxed, at 0 K", "program": "dft", "known_error": "In our tests of r²SCAN on nine mostly stiff crystals without moments, the gap's dE/d ln V was on average 1.0 eV from the measured one and its dE/dP 7 meV per GPa, though a soft crystal's error per GPa can be many times that, and those tests say nothing of a magnet's slopes."}, "notes": ["The remaining notes are on the crystal's structure and ground state.", "r²SCAN can choose the wrong magnetic order, or give one to a crystal that really has none."], "caution": "Some of these results are doubtful; see the notes after them.", "structure": {"cell": {"a": 5.669}, "sites": [["Sr", "2a", 0, 0, 0], ["Cu", "6c", 0.25, 0, 0.5], ["O", "8e", 0.25, 0.25, 0.25]], "relaxed_in": "r²SCAN", "starting_structure": "a calculated one from the Alexandria database"}, "values": {"gap_slope_with_pressure_meV_per_GPa": -2.7, "gap_slope_with_log_volume_eV": 0.42, "least_direct_gap_slope_with_log_volume_eV": 0.02, "log_moment_slope_with_log_volume": 0.21, "hydrostatic_bulk_modulus_GPa": 155}, "ground_state": {"method": "r²SCAN", "program": "dft", "energy_above_hull_meV_per_atom": 69, "band_gap_eV": 0.18, "magnetic_order": "antiferromagnetic"}, "notes_on_the_results": {"notes": ["With 1% less and more volume (steps of 0.01 in ln V), and the shape and atoms relaxed, in the same magnetic order, the pressure changes by +1.59 and −1.52 GPa, which is a bulk modulus of 155 GPa.", "The r²SCAN gap changes by −4 meV when squeezed and by +4 meV when stretched, so dE/d ln V is 0.42 eV and dE/dP is −2.7 meV per GPa.", "The least direct gap changes by 0 meV when squeezed and by 0 meV when stretched, so its dE/d ln V is 0.02 eV and its dE/dP is −0.1 meV per GPa.", "The integral of the spin density's size, which is 0.27 μB per atom, changes by −0.21% when squeezed and by +0.20% when stretched, so d ln m/d ln V is 0.21.", "A slope of under 1 eV in the volume is within the method's error, so even its sign is unsure.", "The remaining notes are on the crystal's structure and ground state.", "Another structure of this formula, one built by analogy in space group Cmmm, lies 42 meV per atom below the crystal.", "In its magnetic order, a distortion strains the crystal by up to 0.3% and shifts atoms by up to 0.02 Å, which is averaged out in the structure that is given.", "Without a U, the gap in r²SCAN of a compound with moments on an open d shell can be several times too narrow."]}, "run_times": {"this_property": ["r²SCAN relaxation in a fixed cell, 5 runs (32 atoms, 128 k-points, spin-polarised): from 20 s (1 step) to 54 s (4 steps) on 16 vCPUs, summing to 2.8 min.", "r²SCAN single point with band energies, 3 runs (32 atoms, 128 k-points, bands at 70 k-points, spin-polarised): 35 to 72 s each on 16 vCPUs, summing to 2.8 min.", "Together these used 89 vCPU-minutes."]}}